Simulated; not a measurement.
{"formula": "MgCdS2", "space_group": "I4_1/amd", "property": "lattice thermal conductivity", "of": {"temperature_K": 600}, "method": {"name": "the phonons' Boltzmann equation with three-phonon, four-phonon and isotope scattering, and wave-like tunnelling between branches, on forces from r²SCAN", "program": "The DFT code, phono3py 4.13 and FourPhonon 1.3, with our own scripts for the force constants", "known_error": "In our tests near 300 K, some in PBEsol, crystals that were too anharmonic for this method or had imaginary modes came out at 0.3 to 4 times the measured value."}, "notes": ["Mg and Cd are ordered here on sites with like surroundings, over which a real sample may mix them at random. The conductivity is the ordered model's. Scattering by disorder is left out, so the disordered alloy's may be several times lower, above all where it mixes unlike masses.", "Wavevectors q are in the reciprocal axes of the conventional cell.", "The remaining notes are on the crystal's structure and ground state.", "The gap in r²SCAN is typically 20 to 30% too narrow, by our tests."], "caution": "Some of these results are doubtful; see the notes after them.", "structure": {"origin_choice": 2, "cell": {"a": 5.338, "c": 10.713}, "sites": [["Mg", "4a", 0, 0.75, 0.125], ["Cd", "4b", 0, 0.25, 0.375], ["S", "8e", 0, 0.25, 0.1173]], "relaxed_in": "r²SCAN", "starting_structure": "a calculated one from the Alexandria database"}, "values": {"conductivity_W_per_m_K": null}, "ground_state": {"method": "r²SCAN", "program": "dft", "energy_above_hull_meV_per_atom": 61, "magnetic_order": "none"}, "notes_on_the_results": {"notes": ["The conductivity isn't settled, since at 600 K the calculated widths of its phonons are on average 12.9% of their frequencies, and we trust this perturbation theory only up to 8%. The fitted force constants give no imaginary phonon.", "The solution itself came to 1.85 W/(m K), as a mean over directions. That and the figures below may be far off, and count as no values. In our tests, crystals that were too anharmonic mostly came out at 0.4 to 0.9 times their measured conductivities, but CuI at 4 times. The force constants were fitted to the forces in 90 randomly displaced supercells, with Born charges found by perturbation theory with r²SCAN.", "By direction, the solution came to 1.92 W/(m K) in the plane of a and b, and 1.70 along c.", "The heat capacity is 2.13 MJ/(m³ K). In displacements as large as classical thermal motion's, the cubic forces are 29% of the harmonic ones. The strongest bonds set that figure, which says little of a loosely held atom. Over all the modes, most of which carry little heat, the phonons' widths are on average 12.9% of their frequencies. Four-phonon collisions make 25% of the scattering of those that carry the heat.", "Half of the heat is carried by phonons below 34 cm⁻¹, and nine tenths below 169, in a spectrum that reaches 356. Half is carried by free paths of over 27 nm, in modes that hold 0.20% of the heat capacity. Half is carried by phonons that are faster than 2.9 km/s, and half by those that live longer than 8.1 ps. These medians follow whichever modes still carry the heat, so more scattering can raise them.", "By frequency, in steps of 25 cm⁻¹ from zero, the shares of the heat are 37, 26, 11, 7, 3, 3, 4, 3 and 2%, with 4% above 225. By branch, counted from the lowest at each wavevector, the first 6 carry 35, 28, 12, 2, 3 and 3%, and the other 18 together 17%.", "These are the 8 modes with the largest shares of the heat on this mesh of 1,210 wavevectors, each with its number of equivalent wavevectors, its frequency, speed and lifetime, and their joint share: branch 2 at q = (1/11, 0, 0), ×4, 18 cm⁻¹, 3.0 km/s, 100 ps, 11.4%; branch 1 at q = (1/11, 0, 0), ×4, 18 cm⁻¹, 3.0 km/s, 90 ps, 9.7%; branch 1 at q = (1/11, 0, 1/5), ×8, 26 cm⁻¹, 2.9 km/s, 42 ps, 7.8%; branch 1 at q = (0, 0, 1/5), ×2, 19 cm⁻¹, 3.0 km/s, 100 ps, 6.0%; branch 2 at q = (0, 0, 1/5), ×2, 19 cm⁻¹, 3.0 km/s, 100 ps, 6.0%; branch 2 at q = (1/11, 1/11, 0), ×4, 25 cm⁻¹, 2.9 km/s, 37 ps, 3.3%; branch 3 at q = (1/11, 0, 1/5), ×8, 46 cm⁻¹, 5.0 km/s, 4.8 ps, 2.6%; branch 3 at q = (1/11, 1/11, 1/5), ×8, 55 cm⁻¹, 4.7 km/s, 4.9 ps, 2.0%. The modes nearest Γ also stand for the longer waves that the mesh misses, so their shares, and those of the lowest frequencies, depend on the mesh. The four-phonon rates are sampled at random, so the lifetime and share of a mode that is scattered mostly that way can be far off.", "It would be 29% higher without four-phonon scattering, the same with one isotope of each element, and 1% higher by relaxation times. Tunnelling between modes gives 28% of it, or 0.52 W/(m K), which is left out of the shares of the heat above. Our own correction for the longest sound waves, which phono3py's mesh samples poorly, gives 15% of the conductivity. In grains of 100 nm, whose walls scatter every phonon, it is 1.33 W/(m K), or 72% as much. That includes 0.52 W/(m K) of tunnelling, which was calculated again with the walls' scattering added to the modes' widths. Of the heat in those grains, tunnelling aside, half is carried below 62 cm⁻¹ and nine tenths below 204, and the lowest three branches carry 59%. With tunnelling, the conductivity within such a grain is 1.42 W/(m K) along a, 1.42 along b and 1.14 along c. Tunnelling isn't calculated again for the mean values without four-phonon scattering and with one isotope of each element, but is held at 0.52 W/(m K).", "By the fitted force constants, the lowest optical mode at Γ is 68 cm⁻¹, moving the atoms mostly perpendicular to c, with 88% of its kinetic energy on Cd; and the lowest mode of the waves that double the cell, at the zone-boundary point q = (0, 0, 1), is 56 cm⁻¹, moving the atoms mostly perpendicular to c, with 89% of its kinetic energy on Cd and 11% on S. A mode can be low because its atoms are heavy, so these shares needn't show which atom is held most loosely.", "At 600 K its phonons are strongly damped. Heat then also shifts their frequencies, which is left out, and can change the value by a third or more.", "A separate calculation of its harmonic spectrum, by frozen waves, found no imaginary mode at its own wavevectors.", "The remaining notes are on the crystal's structure and ground state.", "Another structure of this formula, one built by analogy in space group P-4m2, lies 43 meV per atom below the crystal."]}, "run_times": {"this_property": ["Drawing of randomly displaced supercells: 1 s on 4 vCPUs (AMD EPYC).", "r²SCAN single point, 56 runs: from 6 s (40 atoms, 9 k-points) to 17 s (40 atoms, 12 k-points) on 16 vCPUs, summing to 9.7 min.", "r²SCAN single point, 38 runs: from 9 s (24 atoms, 18 k-points) to 27 s (32 atoms, 12 k-points) on 4 vCPUs, summing to 11 min.", "r²SCAN DFPT permittivity and Born charges with their ground state (8 atoms, 5×5×5 k-mesh, further k-points of its own for the field's response): 21 s on 16 vCPUs (Intel Xeon).", "phono3py and FourPhonon, phonon Boltzmann transport with three-phonon scattering and randomly sampled four-phonon processes, after a fit of force constants to given forces (8 atoms, 1,210 three-phonon q-points): 3.5 min on 16 vCPUs (AMD EPYC).", "Together these used 4.3 vCPU-hours."]}}